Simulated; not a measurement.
{"material": "amorphous Ti₀.₆Tb₀.₄O₁.₈ on GaN", "family": "amorphous insulators on GaN and silicon carbide", "design": {"channel": "GaN", "host": "Ti", "guest": "Tb", "share": 0.4, "nitrogen": 0}, "what": "one cell of amorphous Ti₀.₆Tb₀.₄O₁.₈", "formula": "Tb14Ti21O63", "method": "Quenched from the melt with the learned potential PET-MAD, which also gave the vibrations, and relaxed with its cell in r²SCAN (our DFT code). The gap with vibrations is from one snapshot, so its difference from the gap at rest is noisy. A gap is at Γ. It passes over one filled level for every 20 anions, and up to as many empty ones that are spread over fewer than ten atoms. The optical permittivity is from r²SCAN in VASP.", "check_against_measurements": {"summary": "Barriers for holes were compared with 18 photoemission values from three groups, mostly of simple oxides on GaN. A change of insulator within one group's values was 0.63 eV off, against 1.03 eV for predicting no change, but among the metal oxides alone it was hardly better than predicting no change. Barriers for electrons failed the same check (1.6 eV off, no better than no change), and oxynitrides, the interface's own dipole and the other properties are unchecked.", "properties": {"barrier for holes": {"bar": "missed, with an error in a change of 0.63 eV, where 0.5 was allowed and predicting no change gives 1.03", "least_change_taken_as_resolved": "0.65 eV"}}, "failed": {"barrier for electrons": "an error in a change of 1.63 eV, against a bar of 0.50 and 1.60 for predicting no change"}}, "known_limit": "Against 12 measured cases on GaN and SiC, ten of this method's conduction edges were within about 0.8 eV, as often high as low. MgO's was about 3 eV too low, and that of an oxide of Al and Ti 1.5 eV too high. So a change in the barrier for electrons between insulators was no better than predicting none. Where our DFT code holds a lanthanide's 4f shell in the core, it uses pslibrary's PAW files with an added f projector. That projector was set by agreement with VASP, so a repeat in VASP isn't wholly independent.", "caveats": ["The learned potential treated Tb as Y. DFT has Tb with its 4f shell in the core, so the edges leave out any 4f levels.", "By our own rule, a cell is partly crystallised if its cations' strongest Bragg peak is over half a perfect crystal's. Glassy ones have 0.15 to 0.4 of it, and some lie between.", "The hybrid's gaps of these glasses can miss those of real films by about 2 eV either way. Silica's is 9.9 eV against a measured 8.9 (Afanas'ev and Stesmans, 2000), and MgO's barriers on GaN are 2.3 eV for holes and 0.1 for electrons, against a measured 1.2 and 2.8 (Supardan and colleagues, 2019)."], "quench_ps": 14.1, "partly_crystallised": false, "density_g_cm3": 5.267, "optical_permittivity_zz": 4.245, "gap_ev": {"r2scan": 3.554, "hse06": 4.774, "dielectric_dependent_pbe0": 5.4, "dielectric_dependent_pbe0_with_vibrations": 5.136}, "cations": {"Tb": {"anions_around": 6.643, "median_bond_angstrom": 2.328}, "Ti": {"anions_around": 5.286, "median_bond_angstrom": 1.905}}, "largest_force_left_ev_angstrom": 0.049, "structure_from_learned_potential": {"lattice_angstrom": [[10.977, 0.0, 0.0], [0.0, 10.977, 0.0], [0.0, 0.0, 10.977]], "sites_fractional": [["O", 0.5302, 0.8136, 0.3502], ["Tb", 0.4015, 0.9571, 0.2819], ["Ti", 0.6128, 0.0427, 0.0882], ["Tb", 0.1935, 0.5331, 0.0944], ["O", 0.0636, 0.8276, 0.9727], ["O", 0.522, 0.058, 0.9507], ["O", 0.0959, 0.9587, 0.5774], ["Tb", 0.2205, 0.2204, 0.1586], ["Tb", 0.4385, 0.6167, 0.8854], ["Ti", 0.6045, 0.7815, 0.4922], ["O", 0.347, 0.3037, 0.3095], ["O", 0.6496, 0.3705, 0.4783], ["Ti", 0.6115, 0.8576, 0.7938], ["Ti", 0.3299, 0.8185, 0.655], ["O", 0.2015, 0.8519, 0.785], ["O", 0.5895, 0.0115, 0.7329], ["O", 0.9985, 0.7565, 0.4391], ["O", 0.7563, 0.1452, 0.7932], ["Ti", 0.2121, 0.0487, 0.4948], ["O", 0.1674, 0.4242, 0.5279], ["Ti", 0.6603, 0.4134, 0.8382], ["Tb", 0.917, 0.8744, 0.5763], ["O", 0.8132, 0.2351, 0.2769], ["O", 0.8172, 0.458, 0.8292], ["O", 0.9605, 0.1714, 0.9577], ["Ti", 0.9557, 0.1792, 0.3831], ["O", 0.4041, 0.4411, 0.5537], ["O", 0.9447, 0.2819, 0.7076], ["O", 0.4482, 0.789, 0.7787], ["Ti", 0.1197, 0.7012, 0.8332], ["O", 0.3711, 0.4397, 0.7984], ["O", 0.1697, 0.1698, 0.6738], ["Ti", 0.9713, 0.7239, 0.0593], ["O", 0.1569, 0.3459, 0.0031], ["O", 0.6049, 0.1295, 0.5236], ["O", 0.761, 0.8122, 0.4498], ["Tb", 0.4657, 0.6467, 0.2612], ["O", 0.2133, 0.9497, 0.3666], ["O", 0.6127, 0.2803, 0.9466], ["O", 0.6125, 0.5487, 0.7292], ["O", 0.9336, 0.309, 0.4822], ["Ti", 0.2405, 0.4171, 0.3704], ["O", 0.5446, 0.104, 0.2249], ["O", 0.4919, 0.8849, 0.5728], ["O", 0.0503, 0.5837, 0.9444], ["Tb", 0.2565, 0.8946, 0.0057], ["O", 0.2064, 0.0671, 0.8923], ["O", 0.7572, 0.908, 0.8903], ["Tb", 0.2796, 0.2575, 0.8527], ["O", 0.4351, 0.1759, 0.7345], ["O", 0.307, 0.9896, 0.6429], ["Ti", 0.8973, 0.1906, 0.1122], ["O", 0.2646, 0.6877, 0.9596], ["O", 0.8646, 0.358, 0.0835], ["O", 0.1216, 0.1854, 0.4435], ["O", 0.0542, 0.6647, 0.192], ["O", 0.5921, 0.8852, 0.1164], ["O", 0.8805, 0.0734, 0.481], ["Tb", 0.9874, 0.3708, 0.8922], ["O", 0.7786, 0.078, 0.0632], ["O", 0.3841, 0.2761, 0.0341], ["O", 0.8305, 0.659, 0.9917], ["O", 0.6589, 0.6537, 0.1844], ["O", 0.9797, 0.7207, 0.7376], ["Ti", 0.7035, 0.757, 0.071], ["Ti", 0.5653, 0.4712, 0.5781], ["Ti", 0.4771, 0.0565, 0.6004], ["Ti", 0.5747, 0.1604, 0.825], ["O", 0.1369, 0.3949, 0.2493], ["Tb", 0.1779, 0.7493, 0.3567], ["Ti", 0.7699, 0.39, 0.224], ["O", 0.6171, 0.7305, 0.9189], ["Tb", 0.8561, 0.6956, 0.3206], ["O", 0.5749, 0.6157, 0.482], ["Tb", 0.7981, 0.6554, 0.8005], ["O", 0.5954, 0.3748, 0.2101], ["Tb", 0.527, 0.2404, 0.3703], ["O", 0.4009, 0.5205, 0.0976], ["O", 0.582, 0.497, 0.9632], ["Ti", 0.0712, 0.2936, 0.605], ["O", 0.0228, 0.1488, 0.2125], ["O", 0.9676, 0.9948, 0.7699], ["O", 0.3271, 0.7849, 0.2003], ["O", 0.2916, 0.0358, 0.1365], ["O", 0.2438, 0.6357, 0.7202], ["O", 0.8335, 0.5005, 0.3124], ["Ti", 0.8514, 0.0479, 0.8805], ["O", 0.1463, 0.3896, 0.7479], ["O", 0.7051, 0.7897, 0.6763], ["O", 0.8543, 0.8109, 0.1524], ["Ti", 0.5022, 0.3839, 0.0662], ["Ti", 0.1378, 0.0135, 0.7495], ["Tb", 0.7731, 0.2316, 0.5941], ["O", 0.2856, 0.5698, 0.3254], ["O", 0.2986, 0.7479, 0.5168], ["O", 0.6213, 0.3179, 0.7067], ["O", 0.3853, 0.096, 0.4515], ["Ti", 0.2721, 0.4803, 0.6696]]}, "structure_after_r2scan": {"lattice_angstrom": [[10.908, -0.087, -0.031], [-0.087, 11.258, -0.073], [-0.031, -0.073, 10.881]], "sites_fractional": [["O", 0.5284, 0.8198, 0.3436], ["Tb", 0.3969, 0.9607, 0.2877], ["Ti", 0.6148, 0.0378, 0.0938], ["Tb", 0.1925, 0.5331, 0.0985], ["O", 0.0679, 0.8242, 0.9771], ["O", 0.5239, 0.075, 0.9641], ["O", 0.0933, 0.9587, 0.582], ["Tb", 0.2228, 0.2227, 0.1582], ["Tb", 0.4335, 0.6148, 0.8819], ["Ti", 0.6034, 0.7903, 0.484], ["O", 0.3478, 0.3072, 0.3116], ["O", 0.6469, 0.3721, 0.4814], ["Ti", 0.615, 0.8543, 0.7909], ["Ti", 0.332, 0.823, 0.6557], ["O", 0.2044, 0.8497, 0.7853], ["O", 0.5786, 0.007, 0.7453], ["O", 0.992, 0.7555, 0.4421], ["O", 0.7585, 0.1339, 0.7925], ["Ti", 0.2097, 0.0482, 0.4991], ["O", 0.1682, 0.417, 0.5268], ["Ti", 0.659, 0.4118, 0.8337], ["Tb", 0.9121, 0.8755, 0.5772], ["O", 0.8111, 0.235, 0.2807], ["O", 0.8171, 0.4572, 0.8272], ["O", 0.9593, 0.1746, 0.9582], ["Ti", 0.9548, 0.176, 0.3846], ["O", 0.4013, 0.459, 0.5452], ["O", 0.9462, 0.2752, 0.7112], ["O", 0.4496, 0.7846, 0.7747], ["Ti", 0.1222, 0.7, 0.8353], ["O", 0.374, 0.4358, 0.7928], ["O", 0.1687, 0.1654, 0.6793], ["Ti", 0.9718, 0.7217, 0.0586], ["O", 0.1595, 0.3486, 0.0039], ["O", 0.6051, 0.1274, 0.5273], ["O", 0.7577, 0.824, 0.4398], ["Tb", 0.4622, 0.6546, 0.2518], ["O", 0.2094, 0.9461, 0.3729], ["O", 0.6182, 0.2878, 0.949], ["O", 0.618, 0.5418, 0.7122], ["O", 0.9356, 0.3045, 0.484], ["Ti", 0.2441, 0.4218, 0.3704], ["O", 0.5492, 0.0969, 0.2337], ["O", 0.4922, 0.8887, 0.5694], ["O", 0.0507, 0.5849, 0.9455], ["Tb", 0.2603, 0.8932, 0.0099], ["O", 0.2112, 0.0655, 0.8958], ["O", 0.7514, 0.9094, 0.8962], ["Tb", 0.2801, 0.2565, 0.8497], ["O", 0.4369, 0.1736, 0.7372], ["O", 0.307, 0.9893, 0.6457], ["Ti", 0.8971, 0.1928, 0.114], ["O", 0.2663, 0.6891, 0.9633], ["O", 0.8664, 0.3563, 0.0869], ["O", 0.1197, 0.1799, 0.4485], ["O", 0.047, 0.6623, 0.1955], ["O", 0.5855, 0.8818, 0.1052], ["O", 0.8794, 0.0732, 0.4835], ["Tb", 0.9868, 0.3697, 0.8935], ["O", 0.782, 0.076, 0.0673], ["O", 0.3863, 0.2803, 0.0342], ["O", 0.8293, 0.6617, 0.9865], ["O", 0.6581, 0.6618, 0.1782], ["O", 0.9824, 0.7197, 0.7388], ["Ti", 0.7044, 0.7615, 0.0638], ["Ti", 0.5654, 0.4903, 0.5573], ["Ti", 0.477, 0.0569, 0.6055], ["Ti", 0.5808, 0.1625, 0.8286], ["O", 0.1373, 0.3929, 0.2517], ["Tb", 0.1736, 0.7487, 0.3584], ["Ti", 0.7718, 0.3862, 0.2276], ["O", 0.6211, 0.7252, 0.9073], ["Tb", 0.8494, 0.6952, 0.3155], ["O", 0.5796, 0.6244, 0.4598], ["Tb", 0.7982, 0.6497, 0.7927], ["O", 0.5977, 0.3736, 0.2088], ["Tb", 0.5267, 0.2384, 0.3718], ["O", 0.4018, 0.523, 0.0926], ["O", 0.579, 0.4985, 0.9546], ["Ti", 0.0736, 0.287, 0.6071], ["O", 0.0227, 0.1518, 0.2142], ["O", 0.9699, 0.9896, 0.78], ["O", 0.3203, 0.7902, 0.1997], ["O", 0.2905, 0.0387, 0.1417], ["O", 0.243, 0.6272, 0.7269], ["O", 0.8303, 0.5022, 0.3135], ["Ti", 0.8525, 0.0453, 0.8861], ["O", 0.1471, 0.3846, 0.747], ["O", 0.7106, 0.7921, 0.6711], ["O", 0.855, 0.8117, 0.149], ["Ti", 0.5059, 0.3872, 0.0628], ["Ti", 0.1402, 0.0094, 0.7541], ["Tb", 0.7746, 0.2297, 0.5958], ["O", 0.2813, 0.5726, 0.3166], ["O", 0.296, 0.745, 0.5207], ["O", 0.6269, 0.3011, 0.7165], ["O", 0.3818, 0.0993, 0.4561], ["Ti", 0.2713, 0.4784, 0.6683]]}, "run_times": ["r²SCAN and HSE06 on the channel's crystal in our DFT code (4 atoms): 11 s on 16 vCPUs (Intel Xeon).", "melt, quench and vibrations of the glass with PET-MAD, 6 runs (98 atoms): 2,085 to 2,365 s each on 4 vCPUs (AMD EPYC).", "r²SCAN relaxation of the glass in our DFT code, 6 runs (98 atoms): 110 to 521 s each on 16 vCPUs (AMD EPYC, Intel Xeon).", "levels of the glass in our DFT code, once with HSE06 and twice with dielectric-dependent PBE0, 6 runs (98 atoms): 219 to 518 s each on 16 vCPUs (AMD EPYC, Intel Xeon).", "melt and quench of the insulator on the channel with PET-MAD, 10 runs (289 atoms): 885 to 2,117 s each on 16 vCPUs (AMD EPYC, Intel Xeon).", "r²SCAN relaxation of the stack in our DFT code, 10 runs (379 atoms): 590 to 1,278 s each on 16 vCPUs (AMD EPYC, Intel Xeon)."]}